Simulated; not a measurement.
{"formula": "Ti3P2S8", "space_group": "P-3m1", "property": "electric field gradients and quadrupole couplings", "method": {"name": "r²SCAN+rVV10", "program": "dft", "known_error": "In our tests on 74 crystals, none a known magnet or with a U, 83 quadrupole couplings lay typically 10% from the measured ones, but small ones can be far off, and in four salts with nearly degenerate d orbitals Fe's Mössbauer splittings were mostly 1.6 to 3 times too large."}, "notes": ["The gradients are for atoms at rest. Vzz is the tensor's principal value of largest size. A coupling is the size of eQVzz/h, for the isotope's tabulated quadrupole moment Q (Stone, IAEA, INDC(NDS)-0833, 2021). A site's number counts its element's sites in the structure's order.", "The gradients are those of the magnetic state, whose order, uneven filling of the orbitals or slight distortion can give a site a gradient or an asymmetry that the structure's symmetry forbids. Where it makes a site's atoms differ, the largest is given. An NQR line leaves out the hyperfine field of that order, which would split it.", "The remaining notes are on the crystal's structure and ground state.", "Without a U, r²SCAN+rVV10 can turn an insulating sulfide or selenide with moments into a metal, as r²SCAN did GaV₄S₈ in our tests, though most such metals had no gap in HSE06 either.", "r²SCAN+rVV10 can give a metal moments that are too large, or that the real one lacks, and can choose the wrong order."], "caution": "Some of these results are doubtful; see the notes after them.", "structure": {"cell": {"a": 6.932, "c": 7.063}, "sites": [["Ti", "3e", 0.5, 0, 0], ["P", "2d", "1/3", "2/3", 0.3465], ["S", "2d", "1/3", "2/3", 0.8092], ["S", "6i", 0.1725, 0.8275, 0.2159]], "relaxed_in": "r²SCAN+rVV10", "starting_structure": "a calculated one from the Open Quantum Materials Database"}, "values": {"sites": {"Ti": {"Vzz_1e21_V_per_m2": -2.49, "asymmetry": 0.85, "Vzz_axis": "at 34° to its shortest bond (to S)", "isotope": "49Ti", "quadrupole_coupling_size_MHz": 14.9, "highest_NQR_line_MHz": 2.94}, "P": {"Vzz_1e21_V_per_m2": -6.92, "asymmetry": 0.0}, "S1": {"Vzz_1e21_V_per_m2": 0.55, "asymmetry": 0.0, "isotope": "33S", "quadrupole_coupling_size_MHz": 0.929, "highest_NQR_line_MHz": 0.465}, "S2": {"Vzz_1e21_V_per_m2": 15.2, "asymmetry": 0.03, "isotope": "33S", "quadrupole_coupling_size_MHz": 25.4, "highest_NQR_line_MHz": 12.7}}}, "ground_state": {"method": "r²SCAN+rVV10", "program": "dft", "energy_above_hull_meV_per_atom": 128, "magnetic_order": "ferromagnetic"}, "notes_on_the_results": {"notes": ["At P, S1 and S2, a coarser mesh of k-points may change the gradient by up to a quarter, or by 0.04 × 10²¹ V/m² where it is small.", "Where the asymmetry is near 1, Vzz's sign and axis say little."]}, "run_times": {"this_property": ["r²SCAN+rVV10 single point with electric field gradients, 2 runs (13 atoms, spin-polarised): 30 s (336 k-points) and 46 s (9×9×9 k-mesh) on 16 vCPUs (AMD EPYC)."]}}